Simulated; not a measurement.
{"material": "amorphous SiO₂/largely crystalline HfO₂ with an oxide layer of 75% Ti and 25% In", "family": "dipole layers between amorphous silica and largely crystalline hafnia", "design": {"dopant": "In", "codopant": "Ti", "share": 75}, "added_cations_1e14_per_cm2": {"In": 1.81, "Ti": 5.44}, "method": "Learned potentials made this structure. NEP89 quenched the two films, and PET-MAD relaxed them, and then, with every mass set to 25 u, melted the middle of the stack at 5000 K, held it at 3200 K for 4.5 ps, cooled it to 1400 K in 9 ps and then to 100 K, and relaxed it. r²SCAN at 500 eV (PAW, Γ point, dipole correction) then relaxed it for up to 12 steps, towards 0.12 eV/Å. Atoms tagged 0 stayed where the potentials put them, and those tagged 2 moved as one body. The undoped stacks' and crystalline oxides' values were calculated beforehand in the DFT code, with the same PAW files. A threshold shift is the vacuum step of a blank, which is the same stack with a layer of HfO₂, less this stack's.", "check_against_measurements": "This method missed its check: for six elements, differences between mean shifts were 0.32 V off, where 0.25 was allowed and predicting no change gives 0.44. That supports a large change's direction, and not its size. The other quantities are unchecked. No measured shift was compared for In. Measured with Ti alone, in other stacks: about +0.25 V for 1 nm of its oxide (Maeng et al., Applied Physics Letters 96, 082905, 2010).", "limits": "There is no silicon channel, gate metal or fixed charge, and the layer was put at the interface by hand. The potentials have no explicit long-range electrostatics. PET-MAD's energies favour large dipoles more than r²SCAN's do, so it probably exaggerates differences between layers. The slab's free faces can set its gap. The melt's height is fixed by an assumed volume for each oxide, which the added thickness mostly repeats.", "note": "This is one small glass. Its step scatters from glass to glass by 0.6 to 1.2 V, depending on the layer, so only the mean of many is a prediction. A state's shares are as the DFT code divides it among the atoms, and another division would give other shares.", "zero_of_the_shifts": "The blank only adds HfO₂ to HfO₂, which should shift nothing, yet its vacuum step lies 0.26 ± 0.05 V from that of the stack with no layer, for an unknown cause. So the zero of these shifts is unsure by about that much, and those from the blank were mostly more negative than the measured ones. This layer's mean shift is negative from the blank and positive from the stack with no layer, so the calculation doesn't show which way it moves a threshold.", "threshold_shift_of_all_cells_V": {"mean": -0.133, "standard_error": 0.06, "cells": 127, "mean_from_the_stack_with_no_layer": 0.128}, "r2SCAN": {"vacuum_step_hafnia_less_silica_eV": -2.376, "slab_gap_eV": 3.079, "highest_filled_state_shares": {"Si": 0.03, "O": 0.95, "Hf": 0.01, "Ti": 0.01, "In": 0.0}, "lowest_empty_state_shares": {"Si": 0.01, "O": 0.24, "Hf": 0.03, "Ti": 0.68, "In": 0.03}, "threshold_shift_V": 0.523, "largest_force_left_eV_per_angstrom": 0.08, "dopants": {"In": {"effective_coordination_number": 5.65, "oxygen_bond_angstrom": 2.171, "share_of_its_oxygens_on_Si": 0.1, "share_of_its_oxygens_on_Hf": 0.8}, "Ti": {"effective_coordination_number": 4.09, "oxygen_bond_angstrom": 1.847, "share_of_its_oxygens_on_Si": 0.3, "share_of_its_oxygens_on_Hf": 0.45}}, "Si_O_Si_bridges": 42, "oxygens_on_one_Si": 12, "O_O_bonds": 0}, "structure_from_the_learned_potentials": {"cell_angstrom": [10.5, 10.5, 29.0], "elements": "Si Si Si O O O O O Si O O O O O O O O O Si O Si O O O Si O O O O O Si O Si O O Si Si O Si Si Si O O O Si O O O Si O O Si O Si Si O O O O O O O O Si O O O Si Si O Si Si Hf O O Hf Hf O Hf O O O O O O Hf O Hf O Hf Hf O O Hf Hf O O O O Hf O O Hf O O O O Hf Hf Hf O Hf O O O O O Hf O O O O O Hf O Hf Hf O Hf O O O Hf O Hf O O O O O Hf O O O O O O Ti O Ti Ti O In O O In O Ti O O O O O Ti O O Ti", "tags": "10100011001001011011010010101011010110001111011001101101000110010101100012212221222112122222121212221112112111221111212111212122111122222121112111111111111111111111111", "positions_angstrom": [[4.473, 8.236, 11.598], [5.356, 6.507, 6.034], [5.453, 1.804, 9.369], [4.18, 5.397, 5.873], [1.628, 4.806, 5.801], [1.114, 8.47, 7.968], [4.942, 2.964, 10.33], [4.414, 6.145, 15.072], [8.049, 5.33, 6.245], [6.78, 2.412, 8.698], [4.646, 2.066, 14.846], [6.089, 2.103, 6.181], [2.906, 4.525, 8.097], [2.837, 3.301, 11.768], [0.042, 10.028, 6.169], [9.271, 2.31, 13.596], [4.429, 7.014, 12.664], [6.75, 5.894, 5.44], [2.884, 5.6, 9.333], [5.416, 9.414, 12.299], [1.043, 8.726, 6.375], [5.168, 8.01, 10.124], [2.514, 9.02, 5.816], [9.442, 9.755, 8.502], [0.535, 1.67, 9.718], [4.476, 9.098, 7.72], [2.892, 8.628, 11.544], [7.927, 3.803, 6.754], [0.833, 9.554, 13.138], [8.487, 1.21, 6.951], [0.256, 4.64, 10.533], [1.994, 1.197, 10.295], [0.017, 8.71, 9.125], [0.192, 4.63, 12.146], [3.513, 2.834, 6.16], [2.434, 1.725, 11.799], [4.422, 0.641, 15.59], [0.571, 7.324, 5.715], [4.574, 1.642, 6.533], [4.758, 7.742, 8.554], [4.267, 3.953, 11.41], [9.889, 1.106, 10.73], [5.713, 0.543, 10.346], [3.77, 0.886, 12.181], [0.358, 5.767, 6.154], [0.602, 3.262, 9.842], [0.618, 9.09, 10.564], [5.62, 6.753, 7.616], [9.351, 6.058, 8.68], [1.443, 5.674, 10.072], [9.283, 5.02, 9.908], [4.083, 9.208, 6.139], [3.968, 5.282, 10.513], [0.779, 5.701, 13.206], [9.804, 0.37, 7.373], [9.591, 7.443, 9.423], [4.896, 7.964, 5.414], [0.142, 5.61, 7.775], [4.504, 1.344, 8.138], [6.262, 1.478, 12.827], [5.189, 4.064, 12.75], [0.369, 1.413, 8.077], [4.37, 0.25, 5.715], [3.421, 6.718, 13.913], [9.456, 5.36, 5.419], [5.668, 4.159, 15.688], [3.315, 7.041, 8.72], [1.304, 8.558, 11.935], [5.314, 0.528, 11.921], [8.207, 6.273, 7.566], [3.06, 4.377, 6.473], [7.349, 2.369, 7.162], [6.276, 7.572, 18.151], [9.942, 5.275, 23.529], [6.445, 8.082, 23.585], [8.105, 10.12, 19.505], [1.196, 9.233, 23.154], [9.944, 0.024, 23.53], [8.193, 3.982, 23.158], [2.37, 5.533, 13.554], [1.194, 7.763, 21.763], [1.192, 5.238, 21.571], [2.943, 5.275, 23.525], [9.883, 1.098, 19.988], [9.869, 3.463, 16.404], [2.944, 1.399, 22.055], [4.926, 3.583, 18.189], [8.196, 9.232, 23.158], [6.441, 2.832, 23.586], [6.443, 1.396, 22.06], [1.193, 3.983, 23.153], [8.191, 2.511, 21.772], [6.734, 6.569, 16.494], [2.945, 6.649, 22.055], [8.468, 5.134, 19.318], [4.702, 10.488, 21.573], [6.292, 8.979, 19.864], [2.945, 8.085, 23.581], [4.699, 5.239, 21.573], [4.694, 3.982, 23.156], [2.704, 3.922, 19.401], [2.936, 6.452, 19.929], [1.162, 10.419, 19.355], [8.194, 7.762, 21.769], [5.415, 10.056, 15.01], [10.063, 9.422, 18.82], [8.193, 5.235, 21.575], [2.864, 7.82, 18.186], [9.289, 9.437, 16.756], [3.031, 2.392, 18.068], [4.696, 7.763, 21.767], [9.942, 1.396, 22.058], [2.83, 9.141, 19.696], [10.203, 3.947, 19.393], [4.658, 8.771, 17.885], [6.444, 6.063, 19.627], [8.193, 10.486, 21.576], [1.495, 9.493, 15.221], [6.443, 5.273, 23.532], [6.382, 1.032, 19.703], [10.404, 7.871, 15.989], [2.844, 3.684, 16.531], [1.192, 10.488, 21.571], [9.922, 0.696, 12.687], [9.947, 8.084, 23.581], [4.739, 10.225, 19.455], [4.698, 9.233, 23.156], [1.192, 2.512, 21.764], [1.108, 5.3, 19.492], [1.234, 1.493, 18.064], [4.648, 1.032, 17.3], [7.968, 8.518, 18.176], [6.445, 6.646, 22.059], [4.694, 2.513, 21.766], [9.943, 6.647, 22.057], [6.444, 0.023, 23.534], [2.945, 0.025, 23.524], [7.801, 3.433, 18.598], [2.942, 2.835, 23.579], [7.571, 4.577, 14.221], [4.471, 5.021, 19.511], [3.192, 1.193, 19.813], [9.944, 2.834, 23.583], [9.988, 6.442, 20.002], [2.858, 0.353, 15.49], [8.296, 0.71, 17.759], [6.836, 7.435, 13.883], [6.014, 2.899, 14.034], [0.718, 7.129, 12.419], [6.954, 9.294, 14.082], [6.454, 5.976, 14.838], [4.336, 6.178, 17.842], [6.568, 2.17, 17.534], [1.767, 9.189, 17.33], [10.352, 0.066, 15.546], [9.725, 2.326, 18.138], [7.74, 9.206, 15.665], [10.436, 6.12, 16.402], [8.29, 10.0, 13.111], [10.455, 5.495, 14.608], [7.332, 2.285, 15.517], [9.098, 5.874, 17.549], [2.643, 7.96, 14.56], [8.803, 3.325, 14.944], [1.253, 1.557, 12.831], [1.423, 6.238, 17.663], [4.242, 4.778, 16.446]]}, "structure_after_r2SCAN": {"cell_angstrom": [10.5, 10.5, 29.0], "elements": "Si Si Si O O O O O Si O O O O O O O O O Si O Si O O O Si O O O O O Si O Si O O Si Si O Si Si Si O O O Si O O O Si O O Si O Si Si O O O O O O O O Si O O O Si Si O Si Si Hf O O Hf Hf O Hf O O O O O O Hf O Hf O Hf Hf O O Hf Hf O O O O Hf O O Hf O O O O Hf Hf Hf O Hf O O O O O Hf O O O O O Hf O Hf Hf O Hf O O O Hf O Hf O O O O O Hf O O O O O O Ti O Ti Ti O In O O In O Ti O O O O O Ti O O Ti", "tags": "10100011001001011011010010101011010110001111011001101101000110010101100012212221222112122222121212221112112111221111212111212122111122222121112111111111111111111111111", "positions_angstrom": [[4.57, 8.26, 11.512], [5.356, 6.507, 6.034], [5.468, 1.778, 9.344], [4.18, 5.397, 5.873], [1.628, 4.806, 5.801], [1.114, 8.47, 7.968], [4.96, 2.904, 10.339], [4.616, 6.17, 14.89], [8.049, 5.33, 6.245], [6.78, 2.412, 8.698], [4.925, 2.064, 14.723], [6.089, 2.103, 6.181], [2.906, 4.525, 8.097], [2.943, 3.315, 11.826], [0.042, 10.028, 6.169], [9.353, 2.318, 13.372], [4.496, 7.023, 12.539], [6.75, 5.894, 5.44], [2.913, 5.593, 9.319], [5.518, 9.411, 12.233], [1.043, 8.726, 6.375], [5.271, 7.994, 10.074], [2.514, 9.02, 5.816], [9.442, 9.755, 8.502], [0.634, 1.692, 9.682], [4.476, 9.098, 7.72], [3.006, 8.685, 11.418], [7.927, 3.803, 6.754], [1.004, 9.534, 13.053], [8.487, 1.21, 6.951], [0.301, 4.643, 10.476], [2.102, 1.252, 10.271], [0.017, 8.71, 9.125], [0.294, 4.616, 12.094], [3.513, 2.834, 6.16], [2.549, 1.739, 11.785], [4.678, 0.633, 15.423], [0.571, 7.324, 5.715], [4.574, 1.642, 6.533], [4.758, 7.742, 8.554], [4.354, 3.959, 11.385], [10.007, 1.111, 10.693], [5.755, 0.485, 10.262], [3.883, 0.886, 12.159], [0.358, 5.767, 6.154], [0.687, 3.284, 9.78], [0.666, 9.12, 10.529], [5.62, 6.753, 7.616], [9.351, 6.058, 8.68], [1.475, 5.698, 10.051], [9.31, 5.006, 9.903], [4.083, 9.208, 6.139], [4.022, 5.261, 10.47], [0.921, 5.711, 13.092], [9.804, 0.37, 7.373], [9.604, 7.437, 9.439], [4.896, 7.964, 5.414], [0.142, 5.61, 7.775], [4.504, 1.344, 8.138], [6.426, 1.466, 12.666], [5.354, 4.117, 12.664], [0.369, 1.413, 8.077], [4.37, 0.25, 5.715], [3.548, 6.738, 13.817], [9.456, 5.36, 5.419], [5.919, 4.184, 15.445], [3.315, 7.041, 8.72], [1.436, 8.567, 11.829], [5.411, 0.519, 11.839], [8.207, 6.273, 7.566], [3.06, 4.377, 6.473], [7.349, 2.369, 7.162], [6.551, 7.581, 17.805], [10.234, 5.305, 23.226], [6.737, 8.112, 23.281], [8.359, 10.117, 19.238], [1.488, 9.263, 22.85], [10.236, 0.055, 23.227], [8.485, 4.012, 22.855], [2.491, 5.545, 13.511], [1.486, 7.793, 21.46], [1.484, 5.269, 21.268], [3.235, 5.305, 23.222], [10.166, 1.136, 19.695], [10.131, 3.416, 16.15], [3.236, 1.429, 21.752], [5.188, 3.575, 17.924], [8.488, 9.262, 22.855], [6.733, 2.862, 23.282], [6.735, 1.426, 21.757], [1.485, 4.013, 22.85], [8.483, 2.541, 21.468], [6.98, 6.548, 16.175], [3.237, 6.679, 21.752], [8.749, 5.177, 19.04], [4.994, 10.518, 21.269], [6.547, 9.008, 19.562], [3.237, 8.115, 23.277], [4.991, 5.269, 21.27], [4.986, 4.013, 22.852], [2.98, 3.946, 19.109], [3.222, 6.479, 19.639], [1.439, 10.416, 19.04], [8.486, 7.792, 21.466], [5.623, 10.018, 14.837], [10.294, 9.467, 18.539], [8.485, 5.266, 21.272], [3.152, 7.856, 17.924], [9.432, 9.517, 16.478], [3.284, 2.395, 17.794], [4.988, 7.793, 21.464], [10.234, 1.427, 21.754], [3.145, 9.151, 19.45], [10.482, 3.986, 19.096], [4.926, 8.78, 17.579], [6.726, 6.096, 19.321], [8.485, 10.517, 21.272], [1.695, 9.592, 15.056], [6.735, 5.303, 23.229], [6.662, 1.074, 19.454], [10.671, 8.011, 15.784], [3.074, 3.699, 16.279], [1.484, 10.518, 21.268], [10.071, 0.667, 12.617], [10.239, 8.114, 23.278], [5.009, 10.247, 19.152], [4.989, 9.263, 22.852], [1.484, 2.542, 21.461], [1.399, 5.314, 19.196], [1.5, 1.512, 17.782], [4.927, 1.003, 17.125], [8.243, 8.502, 17.928], [6.737, 6.676, 21.756], [4.986, 2.543, 21.462], [10.235, 6.678, 21.754], [6.736, 0.053, 23.231], [3.237, 0.055, 23.22], [8.072, 3.478, 18.351], [3.234, 2.865, 23.276], [7.78, 4.571, 13.941], [4.759, 5.036, 19.219], [3.452, 1.215, 19.536], [10.236, 2.864, 23.279], [10.289, 6.474, 19.704], [3.103, 0.405, 15.357], [8.504, 0.717, 17.495], [7.0, 7.391, 13.546], [6.265, 2.898, 13.844], [0.886, 7.131, 12.315], [7.107, 9.216, 13.846], [6.65, 5.942, 14.53], [4.602, 6.184, 17.572], [6.825, 2.21, 17.326], [2.018, 9.278, 17.175], [10.522, 0.156, 15.289], [9.987, 2.332, 17.88], [7.906, 9.068, 15.436], [10.679, 6.27, 16.189], [8.436, 9.951, 12.922], [10.556, 5.556, 14.467], [7.573, 2.339, 15.331], [9.323, 5.941, 17.269], [2.825, 7.984, 14.512], [9.038, 3.376, 14.728], [1.385, 1.526, 12.83], [1.692, 6.296, 17.387], [4.479, 4.776, 16.195]]}, "run_times": ["melt and quench of 2 cells with the learned potential PET-MAD, 64 runs (167 atoms): 2,274 to 6,223 s each on 4 vCPUs (AMD EPYC, Intel Xeon).", "r²SCAN relaxation, 128 runs (167 atoms): 106 to 886 s each on 16 vCPUs (AMD EPYC, Intel Xeon).", "HSE06 single point, 4 runs (167 atoms): 436 to 831 s each on 16 vCPUs (AMD EPYC, Intel Xeon)."]}